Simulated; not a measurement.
{"formula": "Fe3Ni2Pd2", "space_group": "Cmmm", "property": "relaxed structure and formation energy", "method": {"name": "r²SCAN", "program": "dft", "known_error": "On magnetic metals in our tests, it missed measured formation enthalpies by 0.08 eV per atom and volumes by 2% on average. Its competing phases and elements may have used any of our builds. Put on one zero, their energies agreed within 0.13 meV per atom in nine of ten, but about one magnetic run in fifty ended in another state."}, "notes": ["A learned potential took the relaxation's first steps, and DFT finished it. No distortion of lower symmetry was looked for, except any that an order of spins or orbitals brings, so the crystal may be unstable against one.", "The hull is built from a list of measured and predicted phases of these elements, in the same method. Most of those were relaxed by a learned potential and then loosely by DFT, which in a few left the potential's cell as it was.", "In our tests the cohesive energies of 22 transition metals missed by 0.4 eV per atom on average, and a compound carries its elements' errors in proportion.", "The states at the Fermi level are averaged over about 0.1 eV.", "A label such as Fe1 counts that element's sites, in the structure's order.", "The formation energy is relative to ferromagnetic bcc Fe, ferromagnetic fcc Ni and fcc Pd (ferromagnetic in r²SCAN, unlike the real metal; the moments lower that metal by about 10 meV per Pd atom).", "Our list of phases has no other structure of this formula, so none was compared.", "r²SCAN puts the magnetic metals Cr, Fe and Co too low in energy beside many of their compounds, so one that has been made can seem unstable, most of all where that element is among its competing phases. In our tests, the formation energies of CoSb, Co₂P, Zr₂Co, HfCo₂, FeGe, FeSi and Cr₃Si lay about 0.1 to 0.2 eV per atom above measured ones, but those of Pt's alloys with Cr or Fe (CrPt₃, FePt, FePt₃ and Fe₃Pt) lay about as far below.", "r²SCAN can give a metal moments that are too large, or that the real one lacks, and can choose the wrong order."], "structure": {"cell": {"a": 3.717, "b": 18.181, "c": 2.645}, "sites": [["Fe", "2a", 0, 0, 0], ["Fe", "4i", 0, 0.1609, 0], ["Ni", "4j", 0, 0.2879, 0.5], ["Pd", "4j", 0, 0.4247, 0.5]], "relaxed_in": "r²SCAN", "before_relaxation": {"source": "a calculated one from the Alexandria database", "space_group": "Cmmm", "cell": {"a": 3.817, "b": 18.1, "c": 2.612}, "sites": [["Fe", "2a", 0, 0, 0], ["Fe", "4i", 0, 0.159, 0], ["Ni", "4j", 0, 0.2864, 0.5], ["Pd", "4j", 0, 0.4246, 0.5]]}}, "values": {"formation_energy_eV_per_atom": -0.032, "energy_above_hull_meV_per_atom": 97, "cohesive_energy_eV_per_atom": 4.53, "band_gap_eV": 0.0, "states_at_fermi_level_per_eV_per_atom": 0.61, "unenhanced_sommerfeld_coefficient_mJ_per_K2_per_mol_of_atoms": 1.44, "density_g_per_cm3": 9.25, "volume_Å3_per_atom": 12.77, "magnetic_order": "ferromagnetic", "kind_of_order_is_decided_in_this_method": true, "net_moment_μB_per_formula_unit": 11.43, "dimensions_of_bonding": 3, "is_polar": false, "nearest_neighbours_Å": {"Ni–Ni": 2.31, "Fe–Ni": 2.46, "Ni–Pd": 2.49, "Fe–Fe": 2.65}, "neighbours": {"Fe1": "4 Fe (2 at 2.65 and 2 at 2.92 Å) and 8 Pd at 2.66 Å [cuboctahedron]", "Fe2": "6 Ni (4 at 2.46 and 2 at 2.66 Å), 3 Fe (2 at 2.65 and 1 at 2.92 Å) and 4 Pd at 2.76 Å", "Ni": "4 Ni (2 at 2.31 and 2 at 2.65 Å), 6 Fe (4 at 2.46 and 2 at 2.66 Å) and 1 Pd at 2.49 Å", "Pd": "1 Ni at 2.49 Å, 3 Pd (2 at 2.65 and 1 at 2.74 Å) and 8 Fe (4 at 2.66 and 4 at 2.76 Å) [cuboctahedron]"}, "lowest_mixture_of_other_formulas": [{"formula": "FeNi", "space_group": "P4/mmm", "share_of_atoms": 0.571, "formation_energy_eV_per_atom": -0.105, "structure_is_from": "the Materials Project"}, {"formula": "FePd2", "space_group": "I4/mmm", "share_of_atoms": 0.429, "formation_energy_eV_per_atom": -0.161, "structure_is_from": "Alexandria"}], "energy_above_that_mixture_meV_per_atom": 97}, "run_times": {"relaxation_and_ground_state": ["The learned potential PET-OMat, first guess at the structure, which DFT may not use (7 atoms): 9 s on 4 vCPUs (Intel Xeon).", "r²SCAN single point, 12 runs: from 9 s (7 atoms, 352 k-points, light settings) to 37 s (14 atoms, 192 k-points, spin-polarised, light settings) on 4 vCPUs (Intel Xeon), summing to 4.0 min.", "r²SCAN single point, 8 runs (spin-polarised): from 7 s (7 atoms, 960 k-points) to 21 s (28 atoms, 120 k-points, light settings) on 16 vCPUs, summing to 1.7 min.", "r²SCAN relaxation, 3 runs (spin-polarised): from 11 s (7 atoms, 480 k-points, 7 steps) to 21 s (14 atoms, 240 k-points, 8 steps) on 16 vCPUs (AMD EPYC), summing to 43 s.", "r²SCAN single point (14 atoms, 192 k-points, spin-polarised, light settings): 62 s on 4 vCPUs (Intel Xeon).", "r²SCAN single point (14 atoms, 240 k-points, spin-polarised, light settings): 9 s on 16 vCPUs (AMD EPYC).", "r²SCAN single point with band energies (7 atoms, 960 k-points, bands at 402 k-points, spin-polarised): 15 s on 16 vCPUs (AMD EPYC).", "Together these used 66 vCPU-minutes."]}}